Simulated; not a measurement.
{"property": "adsorption energy", "adsorbate": "HNMe2", "adsorbate_name": "dimethylamine", "adsorbate_formula": "C2H7N", "surface": "bare rutile SnO₂(110)", "series": ["Adsorption of HNMe2 on bare oxides, changing the oxide", "Adsorption of HNMe2 on the bare (110) faces of rutile oxides, changing the metal", "Adsorption of HNMe2 on rutile SnO₂(110), changing how the surface is ended"], "definition": "The energy of the slab with one adsorbate, less those of the relaxed clean slab and the free adsorbate, so that a negative one means binding. It has no zero-point, thermal or spin–orbit term.", "method": "Plane-wave PAW DFT, with a dipole correction and Gaussian smearing of 0.01 eV, extrapolated to none. r²SCAN+rVV10 relaxed the slabs at a cutoff of 570 eV with the Γ point. rev-vdW-DF2, RPBE-D3, HSE06-D3 and ωB97M-V are self-consistent single points on those structures, at 510 eV (570 for ωB97M-V). D3 is the dftd3 library's, with zero damping for RPBE and Becke–Johnson damping for HSE06. The free adsorbate is in a box, at Γ, relaxed from a conformer that the learned potential OrbMol chose. The DFT code's cutoffs are the middle of a smooth edge, and its single points have its search for lower electronic states. The slab's runs have no spin, and that with the adsorbate was tested for a magnetic state.", "slab": "The slab was cut from the bulk crystal, with 4 trilayers, of which the lowest 2 are held. Its back is bare and relaxed. Its cell has 96 O and 48 Sn, and one adsorbate on one side, which is 0.78 per nm².", "search": "The learned potential PET-MAD with D3 proposed poses from 80 starts and 48 further moves. DFT took a few steps in 3 trials, and went on to relax 1. The search was for the whole molecule, and didn't look for its reactions, whose products may lie much lower. Starts were put in contact, so a barrier may lie between the gas and a structure here.", "known_errors": "Against 25 measured energies of small molecules on bare MgO, TiO₂ and ZnO, r²SCAN+rVV10 passed our check. It missed them by 0.12 eV on average (20% of their mean), always binding too strongly, and changes between like cases by 0.08 eV (23%). The other methods' errors in the energies were 9% in rev-vdW-DF2, 17% in RPBE-D3, 24% in HSE06-D3 and 19% in ωB97M-V. In 76 adsorptions of molecules on silicon and, less often, its oxide and nitride, mostly weak ones, the mean differences from our values corrected to CCSD(T) were 8% (0.05 eV) for r²SCAN+rVV10, 10% for rev-vdW-DF2, 12% for ωB97M-V, 15% for RPBE-D3 and 17% for HSE06-D3. In 70 random cases, two searches that were at least as thorough as this one differed by over 0.05 eV in five (by up to 1.2 eV, or about 50%), and in a sixth only one of them found a minimum with the molecule whole. So a lower structure is missed in a few per cent or more. In 25 cases, 1.3 to 2 times the area moved the energy by 0.02 eV on average (1%), and 0.19 at most. In 27 cases on nine crystalline faces, a slab half as thick again moved it by 0.01 eV on average (1%) and 0.08 at most, but on rutile TiO₂(110) the thickness moved it by up to 0.3 eV (12%).", "notes": ["Binding on this face changes with the number of layers. On the bare slab, split water is bound about 0.1 eV (6%) more weakly than with five or six."], "adsorption_energy_eV": {"r²SCAN+rVV10": -2.39, "rev-vdW-DF2": -2.12, "RPBE-D3": -1.95, "HSE06-D3": -2.36, "ωB97M-V": -2.48}, "agreement": "The 5 functionals agree on the sign. They span 0.53 eV, or 22% of r²SCAN+rVV10's value.", "log10_of_the_desorption_rate_per_s": {"about": "Only an estimate, which takes the binding energy for the barrier. Its prefactor of 1e16 per second is assumed, and could be off by two or three powers of ten. Each 0.1 eV of error in the energy is about another, and r²SCAN+rVV10 mostly binds too strongly, so the true rate is probably higher, and may lie outside the range. A reaction may come first.", "150 °C": {"r²SCAN+rVV10": -12, "range_over_the_functionals": [-14, -7]}, "300 °C": {"r²SCAN+rVV10": -5, "range_over_the_functionals": [-6, -1]}}, "in_r²SCAN+rVV10": {"geometry": {"about": "A bond here is a distance within 0.4 Å of the sum of two covalent radii, or 0.3 Å with H.", "binding": "Its N is bonded to 1 Sn of the surface. It donates 1 hydrogen bond.", "bonds_to_the_surface": {"adsorbate N (which had bonds to 2 C and 1 H) to surface Sn (which had bonds to 5 O)": {"ang": [2.24], "bond_index_ICOBI": [0.45]}}, "hydrogen_bonds_ang": [{"adsorbate N–H···O": 1.91}], "height_of_its_lowest_N_over_the_outermost_O_ang": 0.79, "its_most_changed_bonds_free_and_adsorbed_ang": {"C–N": [[1.452, 1.479], [1.452, 1.478]], "N–H": [[1.012, 1.039]], "C–H": [[1.103, 1.089], [1.103, 1.089], [1.09, 1.09], [1.092, 1.092]]}, "angles_free_and_adsorbed_deg": {"at its bonded N": [[109.4, 109.4, 112.1], [108.6, 109.0, 110.6]]}, "largest_move_in_the_slab_but_for_H_ang": {"O": 0.17}, "shortest_distance_to_its_periodic_images_ang": 8.01}, "parts_of_the_energy_eV": {"straining_the_slab": 0.33, "straining_the_adsorbate": 0.08, "joining_the_two_in_those_shapes": -2.8}, "rVV10's_term_within_the_whole_eV": -0.36, "bader_charges_e": {"net_on_the_adsorbate's_atoms": 0.19, "at_its_closest_bonds_before_and_after": {"adsorbate N (which had bonds to 2 C and 1 H)": [-1.03, -1.15], "surface Sn (which had bonds to 5 O)": [2.53, 2.54]}}, "dipole_of_the_free_adsorbate_debye": 0.97, "shift_of_the_vacuum_level_on_adsorption_eV": -0.91, "structure": {"about": "In Å, from the slab's nearest atom, with z along the outward normal.", "cell_ang": [[11.709, 0.0, 0.0], [4.018, 10.997, 0.0], [0.0, 0.0, 34.0]], "adsorbate": ["C -0.82 3.34 1.51", "N -1.59 2.29 0.81", "C -2.85 2.00 1.52", "H 0.19 3.38 1.10", "H -1.32 4.30 1.40", "H -0.74 3.09 2.57", "H -1.02 1.43 0.77", "H -3.30 1.10 1.11", "H -3.53 2.85 1.43", "H -2.63 1.81 2.58"], "nearest_atoms_of_the_slab": ["O 0.00 0.00 0.00", "Sn -1.82 2.60 -1.40", "O 0.26 2.52 -1.41", "O -2.46 0.62 -1.39", "O -1.20 4.58 -1.31", "O -3.89 2.70 -1.31", "O -3.70 5.29 0.01", "Sn -4.46 0.77 -1.59", "Sn 0.81 4.46 -1.59", "Sn -1.23 -1.05 -1.19", "Sn 1.41 0.80 -1.19", "O 2.69 1.71 0.02", "O -1.13 7.19 0.02", "O -6.36 3.53 0.02", "O -2.53 -1.95 0.02", "Sn -5.05 4.43 -1.17", "Sn -2.43 6.27 -1.17", "O 2.83 4.35 -1.28", "O -5.05 -1.17 -1.28"]}}, "orbital_levels_from_the_vacuum_eV": {"about": "A thin slab's edges differ from a thick crystal's, and may be those of either face. An empty level within 1.2 eV of the vacuum is left out.", "r²SCAN+rVV10": {"clean_slab_over_the_whole_zone": {"highest_filled": -7.83, "lowest_empty": -6.4}, "free_adsorbate": {"highest_filled": -5.28}, "with_the_adsorbate_on_the_mesh": {"highest_filled": -6.95, "lowest_empty": -5.47, "shares_of_those_on_the_adsorbate": [0.0, 0.01]}}, "HSE06": {"clean_slab_over_the_whole_zone": {"highest_filled": -8.64, "lowest_empty": -6.22}, "free_adsorbate": {"highest_filled": -6.07}, "with_the_adsorbate_on_the_mesh": {"highest_filled": -7.76, "lowest_empty": -5.28, "shares_of_those_on_the_adsorbate": [0.0, 0.01]}}}, "runs_below": "They are those on the slab with its adsorbate, and any that ran out of memory. The references' had like inputs, and are left out with their warnings. The first steps were stopped after six on purpose, which the DFT code can call a failure.", "run_times": ["search for poses with the learned potential PET-MAD-S 1.6.0 and D3 (154 atoms): 1,110 s on 16 vCPUs (Intel Xeon).", "r²SCAN+rVV10 first steps from several poses in the DFT code (154 atoms): 600 s on 8 vCPUs (AMD EPYC).", "run in the DFT code that needed more memory: 172 s on 8 vCPUs (AMD EPYC).", "r²SCAN+rVV10 single point (154 atoms): 160 s on 16 vCPUs (AMD EPYC).", "rev-vdW-DF2 and RPBE single points (154 atoms): 127 s on 8 vCPUs (AMD EPYC).", "HSE06 single point (154 atoms): 22 s on one H200.", "ωB97M-V single point (154 atoms): 33 s on one H200."]}